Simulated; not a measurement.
{"formula": "CoSeO4·5H2O", "space_group": "P-1", "property": "band gap and magnetic moments under pressure", "method": {"name": "r²SCAN+U+rVV10 (U = 2.3 eV on Co), from cells of slightly less and more volume with the shape and atoms relaxed, at 0 K", "program": "dft", "known_error": "In our tests of r²SCAN on nine mostly stiff crystals without moments, the gap's dE/d ln V was on average 1.0 eV from the measured one and its dE/dP 7 meV per GPa, though a soft crystal's error per GPa can be many times that, and those tests say nothing of a magnet's slopes."}, "notes": ["Its molecules, chains or layers are only weakly bound to one another, so the modulus, and any slope per GPa, is rough.", "The remaining notes are on the crystal's structure and ground state.", "In our tests on oxides, the gap in r²SCAN with a U missed measured ones by 0.5 eV on average, and was about as often too wide as too narrow.", "r²SCAN+U+rVV10 can choose the wrong magnetic order, or give one to a crystal that really has none."], "caution": "The crystal's structure or ground state is in some doubt; see the notes after the results.", "values": {"gap_slope_with_pressure_meV_per_GPa": -42.1, "gap_slope_with_log_volume_eV": 1.59, "least_direct_gap_slope_with_log_volume_eV": 1.27, "log_moment_slope_with_log_volume": -0.01, "hydrostatic_bulk_modulus_GPa": 37.6}, "structure": {"cell": {"a": 6.16, "b": 6.263, "c": 10.448, "alpha": 76.26, "beta": 81.86, "gamma": 70.99}, "sites": [["Co", "1a", 0, 0, 0], ["Co", "1g", 0, 0.5, 0.5], ["H", "2i", 0.1091, 0.1583, 0.709], ["H", "2i", 0.1052, 0.3138, 0.0949], ["H", "2i", 0.1681, 0.6217, 0.8866], ["H", "2i", 0.2244, 0.789, 0.5109], ["H", "2i", 0.2693, 0.9395, 0.298], ["H", "2i", 0.2449, 0.6087, 0.6475], ["H", "2i", 0.3015, 0.1062, 0.3772], ["H", "2i", 0.3454, 0.1596, 0.6293], ["H", "2i", 0.3498, 0.1742, 0.8711], ["H", "2i", 0.4399, 0.898, 0.8944], ["Se", "2i", 0.3569, 0.528, 0.2109], ["O", "2i", 0.0278, 0.7321, 0.9164], ["O", "2i", 0.145, 0.6922, 0.5754], ["O", "2i", 0.1753, 0.791, 0.1733], ["O", "2i", 0.1797, 0.1961, 0.6209], ["O", "2i", 0.2923, 0.4109, 0.3646], ["O", "2i", 0.3056, 0.0327, 0.9018], ["O", "2i", 0.3522, 0.3646, 0.1104], ["O", "2i", 0.3476, 0.9437, 0.3715], ["O", "2i", 0.3822, 0.4479, 0.7967]], "relaxed_in": "r²SCAN+U+rVV10 (U = 2.3 eV on Co)", "starting_structure": "a calculated one from the Materials Project"}, "ground_state": {"method": "r²SCAN+U+rVV10", "program": "dft", "energy_above_hull_meV_per_atom": 0, "band_gap_eV": 3.45, "magnetic_order": "ferromagnetic", "kind_of_order_is_decided_in_this_method": false}, "notes_on_the_results": {"notes": ["With 2% less and more volume (steps of 0.02 in ln V), and the shape and atoms relaxed, in the same magnetic order, the pressure changes by +0.79 and −0.71 GPa, which is a bulk modulus of 37.6 GPa. Each 1% of volume changes a by 0.20%, b by 0.34% and c by 0.55%, and the angles too.", "The r²SCAN+U+rVV10 gap changes by −33 meV when squeezed and by +31 meV when stretched, so dE/d ln V is 1.59 eV and dE/dP is −42.1 meV per GPa.", "The least direct gap changes by −27 meV when squeezed and by +23 meV when stretched, so its dE/d ln V is 1.27 eV and its dE/dP is −33.6 meV per GPa.", "The integral of the spin density's size, which is 0.15 μB per atom, changes by +0.02% when squeezed and by −0.02% when stretched, so d ln m/d ln V is −0.01. The net moment doesn't change.", "The remaining notes are on the crystal's structure and ground state.", "The magnetic order is undecided, since the lowest states are too close to rank with confidence."]}, "run_times": {"this_property": ["r²SCAN+U+rVV10 relaxation in a fixed cell, 11 runs (42 atoms, 108 k-points, spin-polarised): from 44 s (1 step) to 2.2 min (6 steps) on 16 vCPUs (AMD EPYC), summing to 19 min.", "r²SCAN+U+rVV10 single point with band energies, 3 runs (42 atoms, 108 k-points, bands at 62 k-points, spin-polarised): 37 to 57 s each on 16 vCPUs (AMD EPYC), summing to 2.5 min.", "Together these used 5.7 vCPU-hours."]}}